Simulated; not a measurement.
{"formula": "Rh2PdAl3", "space_group": "P4/mmm", "property": "Bader charges", "method": {"name": "r²SCAN, with Bader's analysis of the density", "program": "our DFT code", "known_error": "In our tests on over 100 crystals, our DFT code's and VASP's mean charges of an element differed by 0.01 e in the median, and by about 0.3 e at most, in perchlorates, where our DFT code's match a calculation with all the electrons."}, "notes": ["Sites are numbered by element in the order of the structure's list, and are given only where an element's atoms differ by 0.05 e or more.", "A Bader charge is not an oxidation state: in a salt it's usually smaller, and in an alloy it also counts how the atoms share the space.", "Our own script averages the atoms' charges, and gives any maximum of the density on a bond between two like atoms of a non-metal or metalloid to those atoms.", "Electrons between the atoms, as in an electride, count as an atom's unless the density has a maximum there."], "values": {"mean_charges_e": {"Rh": -2.18, "Pd": -1.64, "Al": 2.0}, "charges_of_unlike_sites_e": {"Al1": 2.08, "Al2": 1.96}, "mean_basin_volumes_Å3": {"Rh": 21.9, "Pd": 21.0, "Al": 5.5}}, "structure": {"cell": {"a": 2.939, "c": 9.429}, "sites": [["Rh", "2g", 0, 0, 0.3372], ["Pd", "1a", 0, 0, 0], ["Al", "1d", 0.5, 0.5, 0.5], ["Al", "2h", 0.5, 0.5, 0.1751]], "relaxed_in": "r²SCAN", "starting_structure": "a calculated one from the Alexandria database"}, "ground_state": {"method": "r²SCAN", "program": "our DFT code", "energy_above_hull_meV_per_atom": 31, "magnetic_order": "none"}, "run_times": {"this_property": ["Our DFT code, r²SCAN single point with Bader charges (6 atoms, 1,152 k-points): 19 s on 4 vCPUs (AMD EPYC)."]}}